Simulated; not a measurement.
{"formula": "PdS", "space_group": "P4_2/m", "property": "point defect", "of": {"defect": "Nd on Pd's site", "site": ["Pd", "4j", 0.4681, 0.2573, 0]}, "method": {"name": "DD-RSH-CAM supercell at one k-point, with the atoms held where r²SCAN left them after a search in PBEsol, and corrected for its size, with the 4f electrons of Nd held in the core, as many as Nd³⁺ has", "program": "VASP 6.6.1, with our DFT code for the band gap and the permittivities, and pydefect 0.10.1 for the correction", "known_error": "This sort of defect wasn't checked systematically, but donors' levels deeper than 0.1 eV were 0.4 eV from measured ones on average, and anion vacancies' 0.2 eV; any level at which the 4f shell of Nd gains or loses an electron is missing, and so is any charge that needs one."}, "notes": ["Those differ slightly, which adds to the error of any difference between the runs, and can by itself fail a check.", "A DX centre isn't ruled out, since the search has missed that deep state of charge −1 in other such donors. Only the nearest neighbours are listed, so longer bonds may be left out.", "A shallow level's depth isn't the hybrid's own, since the model takes its mass and permittivity from the study in r²SCAN."], "caution": "Some of these results are doubtful; see the notes after them.", "values": {"host_band_gap_eV": 0.77, "stable_charges": [1, 0], "transition_levels": [{"charges": "+1/0", "above_valence_band_eV": 0.75, "below_conduction_band_eV": 0.02, "kind": "shallow donor"}]}, "structure": {"cell": {"a": 6.474, "c": 6.636}, "sites": [["Pd", "2c", 0, 0.5, 0], ["Pd", "2e", 0, 0, 0.25], ["Pd", "4j", 0.4681, 0.2573, 0], ["S", "8k", 0.193, 0.3079, 0.2287]], "relaxed_in": "r²SCAN", "starting_structure": "a measured one from the Crystallography Open Database"}, "ground_state": {"method": "r²SCAN", "program": "our DFT code", "energy_above_hull_meV_per_atom": 0, "magnetic_order": "none"}, "notes_on_the_results": {"notes": ["Charges from +1 to −1 were calculated, in a supercell of 64 atoms whose images lie 11.3 Å apart. There, at one mean-value k-point, away from Γ, VASP relaxed ten defect structures with PBEsol, and then, with r²SCAN, the best at each charge that the defect held. A relaxation stops, often at its first step in the second functional, once it is predicted to gain under 4 meV more in the first or 8 meV in the second, and that gain is counted. One that runs out of steps may have up to 50 meV left. The size correction (after Kumagai and Oba) uses a static permittivity of 18 to 20 by axis, from our DFT code's perturbation theory with r²SCAN. That functional gives this crystal a direct gap of only 0.29 eV, so the permittivity is a rough one, from a coarse k-mesh that avoids the points of high symmetry. Of three sites it is on the one that is lowest at a charge of +1, by 0.03 and 0.29 eV in PBEsol. Its other charges were started only there, and on another site its levels may differ.", "VASP then ran DD-RSH-CAM on two of the defect's structures and on the perfect cell, with the atoms held. Those are the states that were stable in r²SCAN or might become so, and the hybrid hasn't tested any other charge. The valence-band top is the perfect cell's highest level, moved by r²SCAN's step from its k-point to the true top, and the gap of 0.8 eV is DD-RSH-CAM's by our DFT code. DD-RSH-CAM's share of exact exchange falls from 100% at short range to 5% at long range, which is the inverse of the crystal's electronic permittivity, and is half way between at 0.3 Å. Where a band edge is made of d levels whose shell isn't full, DD-RSH-CAM's gap can be far too wide: by 1 to 3 eV in the monoxides from MnO to NiO (Liu et al., 2020, J. Phys.: Condens. Matter 32, 015502). In our tests it is 0.7 eV too wide in TiO₂, whose shell is empty, and in LiCoO₂, whose cobalt has no moment, it is 6.5 eV where HSE06 gives 4.2.", "As the Fermi level rises through the gap, the defect's charge goes from +1 to 0. (+1/0) is shallow: no deeper state of its electron was found, and a hydrogen-like model with a calculated band mass of 0.41 free-electron masses binds it by roughly 0.016 eV. No negative state was found to be stable in the gap.", "Counting from the valence-band top, the study from r²SCAN's energies, in HSE06's gap of 0.9 eV, has (+1/0) shallow, about 0.016 eV from the conduction-band bottom by a hydrogen-like model.", "At a charge of +1, it has 6 S at 2.69 to 3.22 Å and 2 Pd at 2.72 to 3.26 Å, where Pd had 4 S at 2.36 Å, and lies 0.8 Å off the site.", "The 4f electrons of Nd are held in the core, so any band edge, level or trapping that they would bring is left out. This method can miss carriers that trap themselves on low-spin Co in its oxides, so it may miss one on Pd here, and a shallow level may in truth be deep.", "The remaining notes are on the crystal's structure and ground state.", "In r²SCAN, a gap as narrow as this crystal's is often half the real one, or less."]}, "run_times": {"this_property": ["Our DFT code, r²SCAN DFPT permittivity and Born charges with their ground state (16 atoms, 128 k-points, 128-point k-mesh for the density and further k-points of its own for the field's response): 5.8 min on 4 vCPUs (Intel Xeon Platinum 8488C).", "Our DFT code, RPA@r²SCAN dielectric matrix at one q-point with its ground state (16 atoms, 2 k-points, 1,160 empty bands, 150 eV screening cutoff): 18 s on 16 vCPUs (AMD EPYC).", "Our DFT code, DD-RSH-CAM single point, 2 runs (16 atoms, 54 k-points): 57 to 63 s each on 16 vCPUs (AMD EPYC).", "Our DFT code, DD-RSH-CAM's screened stand-in single point with band energies, 2 runs (16 atoms, 54 k-points): 69 s (bands at 4 k-points) and 85 s (bands at 3 k-points) on 16 vCPUs.", "Our DFT code, r²SCAN single point (16 atoms, 36 k-points): 7 s on 4 vCPUs (Intel Xeon 6975P-C).", "Our DFT code, HSE06 single point with band energies (16 atoms, 54 k-points, bands at 4 k-points): 82 s on 16 vCPUs (AMD EPYC).", "Our DFT code, HSE06 single point (16 atoms, 54 k-points): 77 s on 16 vCPUs (Intel Xeon).", "Our DFT code, r²SCAN single point with band energies (16 atoms, 5×5×5 k-mesh, bands at 4 k-points): 16 s on 4 vCPUs (Intel Xeon Platinum 8488C).", "Our DFT code, r²SCAN DFPT permittivity and Born charges with their ground state (16 atoms, 32 k-points): 11 min on 4 vCPUs (Intel Xeon Platinum 8488C).", "Our DFT code, r²SCAN DFPT Γ-point phonons with their ground state (16 atoms, 32 k-points): 68 min on 4 vCPUs (Intel Xeon Platinum 8259CL).", "pydefect, finite-size charge corrections, 10 runs: 2 to 4 s each on 4 vCPUs, summing to 30 s.", "Its runs, timed or not, include those on the perfect crystal, and the semilocal search for the defect's structures."]}}